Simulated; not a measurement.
{"formula": "Ta3VGe2C2", "space_group": "P3m1", "property": "relaxed structure and formation energy", "method": {"name": "r²SCAN", "program": "dft", "known_error": "On alloys and other crystals with few anions or none in our tests, it missed measured formation enthalpies by 0.05 eV per atom and volumes by 1.5% on average. Its competing phases and elements may have used any of our builds. Put on one zero, their energies agreed within 0.13 meV per atom in nine of ten, but about one magnetic run in fifty ended in another state."}, "notes": ["A learned potential took the relaxation's first steps, and DFT finished it. No distortion of lower symmetry was looked for, except any that an order of spins or orbitals brings, so the crystal may be unstable against one.", "The values with spin–orbit coupling rest on a further run, with no atom moved. All the others leave it out.", "The hull is built from a list of measured and predicted phases of these elements, in the same method. Most of those were relaxed by a learned potential and then loosely by DFT, which in a few left the potential's cell as it was.", "In our tests the cohesive energies of 22 transition metals missed by 0.4 eV per atom on average, and a compound carries its elements' errors in proportion.", "The states at the Fermi level are averaged over about 0.1 eV.", "A label such as Ta1 counts that element's sites, in the structure's order.", "The formation energy is relative to bcc Ta, bcc V, diamond Ge and graphite.", "Our list of phases has no other structure of this formula, so none was compared."], "structure": {"cell": {"a": 3.198, "c": 12.259}, "sites": [["Ta", "1a", 0, 0, 0], ["Ta", "1a", 0, 0, 0.3223], ["Ta", "1b", "1/3", "2/3", 0.5141], ["V", "1b", "1/3", "2/3", 0.8233], ["Ge", "1a", 0, 0, 0.6765], ["Ge", "1b", "1/3", "2/3", 0.1617], ["C", "1c", "2/3", "1/3", 0.4181], ["C", "1c", "2/3", "1/3", 0.9044]], "relaxed_in": "r²SCAN", "before_relaxation": {"source": "a calculated one from the Open Quantum Materials Database", "space_group": "P3m1", "cell": {"a": 3.194, "c": 12.483}, "sites": [["Ta", "1a", 0, 0, 0], ["Ta", "1a", 0, 0, 0.3241], ["Ta", "1b", "1/3", "2/3", 0.5147], ["V", "1b", "1/3", "2/3", 0.8259], ["Ge", "1a", 0, 0, 0.6783], ["Ge", "1b", "1/3", "2/3", 0.1624], ["C", "1c", "2/3", "1/3", 0.4195], ["C", "1c", "2/3", "1/3", 0.9053]]}}, "values": {"formation_energy_eV_per_atom": -0.52, "energy_above_hull_meV_per_atom": 21, "cohesive_energy_eV_per_atom": 6.96, "band_gap_eV": 0.0, "states_at_fermi_level_per_eV_per_atom": 0.35, "unenhanced_sommerfeld_coefficient_mJ_per_K2_per_mol_of_atoms": 0.83, "density_g_per_cm3": 11.67, "volume_Å3_per_atom": 13.57, "magnetic_order": "none", "formation_energy_with_spin_orbit_eV_per_atom": -0.519, "band_gap_with_spin_orbit_eV": 0.0, "states_at_fermi_level_with_spin_orbit_per_eV_per_atom": 0.34, "dimensions_of_bonding": 3, "is_polar": true, "nearest_neighbours_Å": {"V–C": 2.1, "Ta–C": 2.19, "V–Ge": 2.58, "Ta–Ge": 2.7}, "neighbours": {"Ta1": "3 C at 2.19 Å, 3 Ge at 2.71 Å, 3 V at 2.85 Å and 6 Ta at 3.20 Å", "Ta2 and Ta3": "3 C at 2.19 Å, 3 Ge at 2.70 to 2.71 Å and 9 Ta at 2.99 to 3.20 Å", "V": "3 C at 2.10 Å, 3 Ge at 2.58 Å, 3 Ta at 2.85 Å and 6 V at 3.20 Å", "Ge1": "3 V at 2.58 Å and 3 Ta at 2.71 Å", "Ge2": "6 Ta (3 at 2.70 and 3 at 2.71 Å) [distorted trigonal prism]", "C1": "6 Ta at 2.19 Å [CTa₆ octahedron, angles 86 to 94°]", "C2": "3 V at 2.10 Å and 3 Ta at 2.19 Å [CV₃Ta₃ octahedron, angles 83 to 99°]"}, "shortest_distances_of_other_pairs_Å": {"Ge–Ge": 3.2}, "lowest_mixture_of_other_formulas": [{"formula": "Ta6C5", "space_group": "P3_112", "share_of_atoms": 0.5, "formation_energy_eV_per_atom": -0.718, "structure_is_by_analogy": true}, {"formula": "V10Ge6C", "space_group": "P-31m", "share_of_atoms": 0.212, "formation_energy_eV_per_atom": -0.481, "structure_is_by_analogy": true}, {"formula": "Ta10Ge6C", "space_group": "P-31m", "share_of_atoms": 0.174, "formation_energy_eV_per_atom": -0.458, "structure_is_by_analogy": true}, {"formula": "Ge", "share_of_atoms": 0.114}], "energy_above_that_mixture_meV_per_atom": 21}, "notes_on_the_results": {"notes": ["Through its 3 C, Ta1 shares edges with 3 V, and corners with 6 Ta (Ta–C–Ta 94°) and 3 V. Through their 3 C, Ta2 and Ta3 each share edges with 3 Ta, and corners with 9 Ta (Ta–C–Ta 94 to 180°). Through its 3 C, V shares edges with 3 Ta, and corners with 3 Ta and 6 V (V–C–V 99°). That count leaves out Ge.", "No lower state came from starting with parallel or opposed spins."]}, "run_times": {"relaxation_and_ground_state": ["The learned potential PET-OMat, first guess at the structure, which DFT may not use (8 atoms): 7 s on 4 vCPUs (AMD EPYC).", "r²SCAN single point, 9 runs (8 atoms): from 6 s (363 k-points, light settings) to 20 s (363 k-points, spin-polarised, light settings) on 4 vCPUs, summing to 1.8 min.", "r²SCAN single point, 3 runs (16 atoms, spin-polarised, light settings): from 14 s (225 k-points) to 31 s (288 k-points) on 16 vCPUs (AMD EPYC), summing to 69 s.", "r²SCAN relaxation (8 atoms, 432 k-points, 7 steps): 11 s on 16 vCPUs (AMD EPYC).", "r²SCAN single point with band energies (8 atoms, 576 k-points, bands at 230 k-points): 14 s on 16 vCPUs (AMD EPYC).", "r²SCAN single point with density of states (8 atoms, 225 k-points, 1,800-point k-mesh for the density of states): 20 s on 4 vCPUs (AMD EPYC).", "r²SCAN+SOC single point with density of states (8 atoms, 225 k-points, 1,800-point k-mesh for the density of states): 27 s on 16 vCPUs (AMD EPYC).", "Together these used 41 vCPU-minutes."]}}